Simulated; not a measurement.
{"formula": "Ag4SeS", "space_group": "I4_1md", "property": "refractive index and optical absorption", "method": {"name": "r²SCAN+rVV10 by independent particles, moved to HSE06's gap, without excitons, local fields, phonons or spin–orbit coupling", "program": "dft", "known_error": "In our tests on 54 crystals with direct gaps over 1.2 eV, it missed the refractive index measured below the gap by 3% on average, while Abbe numbers were about a quarter too high, and absorption near the edge was often only half the measured."}, "notes": ["The onsets share the error of HSE06's gap. In our tests on 80 compounds of Cu or Ag, HSE06 missed the measured gap by 0.35 eV on average, and was usually too narrow.", "The remaining notes are on the crystal's structure and ground state.", "r²SCAN+rVV10 puts Cu's and Ag's filled d levels too high, so such a compound's gap is typically 0.6 to 1.1 eV too narrow, and can close."], "caution": "Some of these results are doubtful; see the notes after them.", "values": {"refractive_index_at_long_wavelengths": 2.77, "electronic_permittivity": 7.69, "refractive_index_at_589_nm": 3.19, "refractive_index_at_589_nm_by_polarisation": {"across c": 3.25, "along c": 3.07}, "birefringence_at_long_wavelengths": 0.022, "birefringence_at_589_nm": 0.182, "abbe_number": null, "onset_of_direct_absorption_at_1_per_μm_eV": 2.06, "onset_above_band_gap_eV": 1.16, "onset_of_direct_absorption_at_10_per_μm_eV": 2.68, "direct_absorption_at_589_nm_per_μm": 1.2, "efficiency_of_an_ideal_solar_cell_0.5_μm_thick_by_direct_absorption_percent": 8.4}, "structure": {"cell": {"a": 5.972, "c": 15.477}, "sites": [["Ag", "8b", 0, 0.2519, 0], ["Ag", "8b", 0, 0.2479, 0.4261], ["Se", "4a", 0, 0, 0.8753], ["S", "4a", 0, 0, 0.3009]], "relaxed_in": "r²SCAN+rVV10", "starting_structure": "a calculated one from the Alexandria database"}, "ground_state": {"method": "r²SCAN+rVV10", "program": "dft", "energy_above_hull_meV_per_atom": 125, "magnetic_order": "none"}, "notes_on_the_results": {"notes": ["Every transition is moved up by 0.60 eV, which makes the least direct gap 0.90 eV, as in HSE06. That is also its band gap.", "The transition across r²SCAN+rVV10's least direct gap, at Γ, is forbidden or nearly so: its Kane energy 2|p|²/m is under 0.01 eV. The first transition at that point whose mean Kane energy is 1 eV or more lies 1.91 eV higher.", "Direct absorption that is under 1 per μm, but can still matter in a thick piece, begins at the least direct gap of 0.90 eV.", "Some polarisation reaches 1 per μm at 2.01 eV, and at 2.69 eV all of them do, a spread of 0.68 eV. By axis, it is first reached at 2.01 eV across c and 2.69 eV along c.", "Up to 8 eV, the mean ε₂, smoothed by 0.1 eV, has a peak of 13 at 4.3 eV.", "Light of 589 nm lies above the direct gap, so the index there is the real part of a complex one, which we haven't tested and which can change fast with the wavelength. The mean index rises by 0.4378 from 656 to 486 nm, for an Abbe number of 5.0, which doesn't count, since the crystal absorbs at or near those wavelengths.", "Sunlight (AM1.5G) offers 52.1 mA/cm² above the band gap of 0.90 eV, of which a film 500 nm thick on a mirror, with no reflection at its front, absorbs 15.6. With only the radiative loss of a perfect absorber with that gap, a film's efficiency would be 8.4%. That is as uncertain as the absorption near the edge.", "The shift exceeds the gap that it corrects, so the strength of the absorption near the edge is uncertain.", "The remaining notes are on the crystal's structure and ground state.", "The crystal's relaxation moved far from the starting structure.", "Another structure of this formula, one from OQMD in space group P2, lies 88 meV per atom below the crystal."]}, "run_times": {"this_property": ["HSE06 single point with band energies (12 atoms, 75 k-points, bands at 4 k-points): 41 s on 16 vCPUs (AMD EPYC).", "HSE06 single point (12 atoms, 75 k-points): 29 s on 16 vCPUs (AMD EPYC).", "r²SCAN+rVV10 single point with independent-particle optics (12 atoms, 147 k-points, 150 bands, k·p interpolation between the k-points): 1.7 min on 4 vCPUs (AMD EPYC).", "r²SCAN+rVV10 single point with independent-particle optics (12 atoms, 147 k-points, 1 k-point for the optics, 16 empty bands): 63 s on 4 vCPUs (AMD EPYC).", "Together these used 30 vCPU-minutes."]}}